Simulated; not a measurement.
{"formula": "Ba3NpZr2O9", "space_group": "P-3m1", "property": "refractive index and optical absorption", "method": {"name": "r²SCAN by independent particles, moved to HSE06's gap, without excitons, local fields, phonons or spin–orbit coupling", "program": "dft", "known_error": "We have no test on magnets, and in our tests on 54 other crystals with direct gaps over 1.2 eV, it missed the refractive index measured below the gap by 3% on average."}, "notes": ["In a magnet one shift for all transitions is crude, and those within an ion's own shell, which colour many such crystals, are missing. With Np, spin–orbit coupling could lower the edge by anything from almost nothing to about 1.2 eV, and no value from this spectrum is corrected for that. If p, d or f levels of Np form a band edge, spin–orbit coupling mixes them, which can brighten a weak or forbidden transition, though not one that parity forbids. r²SCAN misplaces the f levels of Np, so the transitions from or to them are unreliable.", "Spin–orbit coupling, which is left out, splits a partly filled f shell, and may change the gap and this spectrum markedly.", "The onsets share the error of HSE06's gap. We have no test on such magnets, and in our tests on four magnetic dioxides of actinides HSE06 missed the measured gap by 0.3 eV on average.", "The remaining notes are on the crystal's structure and ground state.", "A partly filled 5f shell has several states in r²SCAN, and a calculation can end in one that is up to 0.1 eV per atom above the lowest, with another gap and another ranking of the magnetic orders.", "The ground state's moments on neptunium are the spins alone, without the orbital moments that spin–orbit coupling brings. The real moments on neptunium, and their order, may be quite different, or they may vanish.", "r²SCAN puts the filled 5f levels of neptunium too high and the empty ones too low, so the real gap may be much wider than r²SCAN's, as it was by 1.5 to 2 eV in our tests of three dioxides.", "With spin–orbit coupling a gap in r²SCAN is usually too narrow, so it needn't be nearer the real one than the gap without.", "r²SCAN can choose the wrong magnetic order, or give one to a crystal that really has none."], "caution": "Some of these results are doubtful; see the notes after them.", "structure": {"cell": {"a": 6.047, "c": 7.43}, "sites": [["Ba", "1a", 0, 0, 0], ["Ba", "2d", "1/3", "2/3", 0.3268], ["Np", "1b", 0, 0, 0.5], ["Zr", "2d", "1/3", "2/3", 0.8387], ["O", "3e", 0.5, 0, 0], ["O", "6i", 0.1713, 0.8287, 0.6751]], "relaxed_in": "r²SCAN", "starting_structure": "a calculated one from the Alexandria database"}, "values": {"refractive_index_at_long_wavelengths": 2.02, "electronic_permittivity": 4.08, "refractive_index_at_589_nm": 2.07, "refractive_index_at_589_nm_by_polarisation": {"across c": 2.06, "along c": 2.07}, "birefringence_at_long_wavelengths": 0.004, "birefringence_at_589_nm": 0.007, "abbe_number": 29, "onset_of_direct_absorption_at_1_per_μm_eV": 3.5, "onset_above_band_gap_eV": 0.14, "onset_of_direct_absorption_at_10_per_μm_eV": 6.14, "direct_absorption_at_589_nm_per_μm": 0, "efficiency_of_an_ideal_solar_cell_0.5_μm_thick_by_direct_absorption_percent": 1.4}, "ground_state": {"method": "r²SCAN", "program": "dft", "energy_above_hull_meV_per_atom": 18, "magnetic_order": "antiferromagnetic", "kind_of_order_is_decided_in_this_method": false}, "notes_on_the_results": {"notes": ["Every transition is moved up by 1.62 eV, which makes the least direct gap 3.36 eV, as in HSE06. That is also its band gap.", "The transition across r²SCAN's least direct gap is forbidden or nearly so: its Kane energy 2|p|²/m is under 0.01 eV. No transition at that point up to 3.0 eV higher has a mean Kane energy of 1 eV.", "The polarisations' onsets lie close together: their spread, from where one reaches 1 per μm to where all do, is 0.06 eV.", "Up to 10 eV, the mean ε₂, smoothed by 0.1 eV, has peaks of 0.88 at 3.8 eV, 0.53 at 5.4 eV, 5.3 at 7.5 eV and 6.1 at 8.7 eV.", "The order of its spins splits polarisations that the given structure makes alike, so the spread of the onsets is unsure, and the birefringence may owe something to that order.", "The remaining notes are on the crystal's structure and ground state.", "The magnetic order is undecided, since the states that were compared may fill their orbitals differently."]}, "run_times": {"this_property": ["HSE06 single point with band energies, 2 runs (30 atoms, 18 k-points, bands at 9 k-points, spin-polarised): 22 to 44 min each on 16 vCPUs (Intel Xeon).", "PBEsol+U single point, 2 runs (30 atoms, 8 k-points, spin-polarised): 82 to 89 s each on 4 vCPUs (Intel Xeon).", "PBEsol+U search for the lowest filling of the orbitals (30 atoms, 8 k-points, spin-polarised, light settings): 9.4 min on 4 vCPUs (Intel Xeon).", "r²SCAN single point with independent-particle optics (30 atoms, 72 k-points, 171 empty bands, k·p interpolation between the k-points, spin-polarised): 36 min on 32 vCPUs (Intel Xeon).", "r²SCAN single point with independent-particle optics (30 atoms, 72 k-points, 1 k-point for the optics, 118 empty bands, spin-polarised): 5.2 min on 16 vCPUs (Intel Xeon).", "Together these used 39 vCPU-hours."]}}